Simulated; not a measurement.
{"material": "amorphous Ge₂₁Sb₁₇Te₆₂", "family": "selector and phase-change alloys", "design": {"base": "Te", "second": "Ge", "second_percent": 21, "third": "Sb", "third_percent": 17, "fourth": null, "fourth_percent": 0}, "nominal_atomic_percent": {"Ge": 21.0, "Sb": 17.0, "Te": 62.0}, "method": "One cell of this glass, which learned potentials quenched from the melt and DFT then relaxed. One cell's values scatter about the glass's. The melts were cooled under a load, which was chosen to bring six trial glasses near their measured densities. So fast a quench leaves more disorder than a real glass has, and the composition may really crystallise or unmix. VASP then calculated the cells in r²SCAN+rVV10 at one k-point, without spin. A cell counts as relaxed if no force is over 0.15 eV/Å. A learned potential proposes how the ions follow a strain or a field, and directions in which it slides are pinned. That can leave one cell's modulus a fifth too high. The moduli are Voigt's averages, an upper bound. Neighbours are counted within 0.4 Å of the sum of their covalent radii but not across four-membered rings, and their means are over the atoms. The mean bond length averages each kind of bond's median. The formation energy is from the elements' crystals and molecules, whose runs had their own cutoff and k-meshes, with no correction. The electrons' responses are plain r²SCAN's. The spectrum is of independent electrons on a finer mesh, with the empty bands raised by HSE06's shift. Tauc's line is fitted where α is 100,000 to 400,000 per cm. The index is at 1550 nm, from that spectrum alone. The index leaves out the defects' absorption, below the Tauc gap or under 0.25 eV in r²SCAN. A nearly gapless cell's index can be a fifth from the others'.", "check_against_measurements": {"summary": "Against measurements on chalcogenide films and glasses, this method's mean error, and its root-mean-square error in a change, were: density 3% low and 4% (32 cases, and 1 with no value); Young's modulus 14% low and 20% (32 cases); index 7% high and 11% (18 cases); dielectric constant κ 4% high and 24% (8 cases, and 2 with no value); Tauc gap 22% low and 29% (27 cases). Over amorphous materials of all sorts, they were 1% high and 2% for 50 bond lengths, and 1% high and 13% for 53 coordination numbers. Between like materials the Tauc gap did no better than predicting no change. There were too few cases to judge dielectric constant κ. No formation energy or thermal conductivity was compared.", "properties": {"density": {"bar": "met", "least_change_taken_as_resolved": "10%"}, "Young's modulus": {"bar": "missed, with an error in a change of 20%, against a bar of 13% and 44% for predicting no change", "least_change_taken_as_resolved": "22%"}, "refractive index": {"bar": "missed, with an error in a change of 11%, against a bar of 3.5% and 22% for predicting no change", "least_change_taken_as_resolved": "13%"}, "mean bond length": {"bar": "missed, with an error in a change of 2.7% among films, against a bar of 2% and 22% for predicting no change", "least_change_taken_as_resolved": "4%"}, "mean coordination number": {"bar": "missed, with an error in a change of 13% (15% among films), against a bar of 10% and 69% for predicting no change", "least_change_taken_as_resolved": "17%"}}, "failed": {"Tauc gap, between like materials": "an error in a change of 29%, against a bar of 9% and 24% for predicting no change"}}, "atoms_in_the_cell": {"Ge": 21, "Sb": 16, "Te": 61}, "density_g_per_cm3": 5.64, "youngs_modulus_gpa": 26.323, "mean_coordination": 2.796, "mean_bond_length_angstrom": 2.808, "formation_energy_ev_per_atom": 0.02, "refractive_index": 4.971, "tauc_gap_ev": 0.574, "bulk_modulus_gpa": 20.445, "shear_modulus_gpa": 10.239, "hse06_gap_between_levels_at_gamma_ev": 0.748, "failures": ["It gave no response to a field. The electrons didn't reach self-consistency."], "structure_from_the_learned_potential": {"cubic_cell_side_angstrom": 14.765, "positions_angstrom": {"Ge": [[2.062, 0.147, 14.691], [8.903, 0.915, 13.032], [6.635, 14.203, 10.353], [11.579, 3.863, 13.301], [3.2, 9.552, 9.388], [8.193, 11.059, 6.796], [7.254, 9.379, 14.382], [0.322, 10.156, 1.803], [0.191, 5.475, 12.636], [1.349, 14.563, 10.777], [13.211, 5.529, 5.694], [0.005, 11.4, 8.183], [11.909, 8.592, 4.65], [14.301, 12.636, 4.538], [11.43, 13.402, 7.348], [14.015, 9.83, 12.382], [3.368, 14.386, 3.252], [8.957, 13.436, 6.917], [11.03, 7.084, 11.787], [13.697, 1.548, 1.246], [5.769, 5.723, 3.743]], "Sb": [[4.783, 1.306, 11.131], [7.175, 8.202, 10.318], [9.532, 5.206, 4.703], [13.282, 13.063, 0.278], [1.845, 5.747, 2.895], [7.803, 4.396, 11.667], [6.582, 12.926, 3.664], [4.112, 8.311, 1.493], [7.073, 2.183, 4.898], [4.22, 11.845, 7.925], [14.546, 7.327, 9.334], [8.057, 8.954, 3.333], [5.663, 12.693, 14.48], [0.072, 1.102, 6.854], [3.859, 5.476, 10.312], [11.004, 9.585, 0.175]], "Te": [[3.655, 7.53, 4.321], [8.966, 9.355, 12.418], [1.204, 13.15, 6.636], [14.514, 7.428, 4.641], [5.863, 11.748, 10.128], [3.772, 5.595, 0.709], [1.568, 7.696, 11.495], [12.583, 10.663, 2.385], [1.99, 5.477, 7.727], [12.511, 9.216, 10.222], [11.895, 11.672, 13.017], [1.386, 10.7, 4.07], [7.445, 7.016, 5.491], [0.826, 0.101, 3.302], [9.016, 14.484, 4.533], [1.306, 9.219, 7.518], [2.651, 3.246, 4.406], [4.717, 7.458, 8.34], [12.279, 0.552, 5.774], [0.808, 11.894, 10.586], [7.743, 0.526, 8.265], [9.021, 6.203, 9.644], [0.998, 11.782, 14.658], [4.886, 4.115, 5.784], [11.892, 13.877, 9.835], [4.511, 1.754, 2.206], [1.618, 3.362, 11.53], [9.562, 5.551, 13.751], [12.707, 5.272, 1.75], [8.217, 11.299, 1.115], [9.214, 9.644, 8.646], [5.784, 6.314, 12.429], [11.242, 6.825, 6.774], [4.034, 12.109, 2.011], [10.198, 14.718, 0.333], [10.431, 2.277, 11.466], [0.263, 3.861, 0.722], [3.481, 13.681, 12.735], [14.305, 0.542, 13.516], [12.86, 7.674, 13.968], [13.871, 1.042, 9.578], [8.745, 3.471, 6.792], [9.895, 10.83, 4.818], [8.421, 13.353, 12.03], [6.987, 7.241, 1.143], [5.817, 10.373, 5.975], [6.736, 2.214, 13.606], [12.427, 3.655, 4.025], [7.928, 3.731, 2.693], [2.833, 2.687, 13.963], [12.881, 5.106, 10.907], [6.777, 0.161, 1.527], [4.768, 14.293, 5.444], [12.518, 11.049, 6.83], [10.396, 7.495, 2.576], [1.221, 7.957, 0.782], [11.097, 2.497, 0.951], [3.175, 0.32, 8.885], [14.298, 4.111, 7.603], [5.788, 3.48, 9.373], [4.897, 9.924, 13.467]]}}, "structure_relaxed_by_dft": {"cubic_cell_side_angstrom": 14.91, "positions_angstrom": {"Ge": [[2.164, 14.774, 14.843], [8.76, 0.84, 13.019], [6.539, 14.347, 10.289], [11.133, 3.811, 13.183], [3.329, 9.373, 10.037], [8.221, 11.107, 6.904], [7.259, 9.478, 14.506], [0.267, 10.351, 1.923], [0.461, 5.359, 13.281], [1.347, 14.664, 10.892], [13.312, 5.642, 5.941], [0.154, 11.589, 8.175], [12.063, 8.772, 4.784], [14.352, 12.851, 4.561], [11.478, 13.454, 7.447], [14.042, 9.809, 12.359], [3.387, 14.484, 3.318], [8.972, 13.511, 6.985], [11.153, 7.113, 11.963], [13.902, 1.453, 1.228], [5.859, 5.697, 3.711]], "Sb": [[4.711, 1.289, 11.159], [7.462, 8.387, 10.422], [9.706, 5.288, 4.721], [13.403, 13.154, 0.103], [1.832, 5.864, 3.003], [7.68, 4.483, 11.78], [6.766, 13.048, 3.593], [4.063, 8.354, 1.391], [7.343, 2.224, 5.001], [4.176, 12.293, 7.312], [0.176, 7.496, 8.858], [8.206, 8.983, 3.339], [5.818, 12.913, 14.542], [14.741, 1.224, 7.116], [3.895, 5.463, 10.49], [11.145, 9.708, 0.246]], "Te": [[3.782, 7.665, 4.196], [9.101, 9.365, 12.636], [1.115, 13.54, 6.62], [14.772, 7.538, 5.039], [5.714, 11.958, 9.65], [3.635, 5.646, 0.666], [1.487, 7.717, 11.403], [12.683, 10.96, 2.448], [2.122, 5.585, 7.789], [12.548, 8.926, 10.262], [11.994, 11.673, 13.049], [1.377, 10.955, 4.17], [7.518, 7.072, 5.444], [0.815, 0.151, 3.195], [9.141, 14.57, 4.581], [1.938, 9.619, 7.65], [2.699, 3.284, 4.497], [4.605, 7.425, 8.448], [12.276, 0.564, 5.941], [0.825, 11.99, 10.644], [7.909, 0.572, 8.362], [9.085, 6.224, 9.811], [0.967, 11.804, 14.767], [4.982, 4.155, 5.832], [12.03, 13.836, 9.968], [4.572, 1.792, 2.449], [1.79, 3.324, 12.031], [9.428, 5.556, 14.052], [12.939, 5.288, 1.811], [8.208, 11.517, 1.004], [9.47, 9.961, 8.852], [5.793, 6.504, 12.511], [11.253, 6.989, 6.815], [4.138, 12.284, 1.99], [10.378, 14.908, 0.01], [10.229, 2.205, 11.321], [0.353, 3.785, 0.879], [3.484, 13.741, 12.685], [14.613, 0.525, 13.657], [12.879, 7.773, 14.127], [13.768, 1.062, 9.793], [9.039, 3.536, 6.843], [9.946, 10.851, 4.913], [8.241, 13.388, 12.046], [7.005, 7.336, 1.1], [5.874, 10.342, 5.993], [6.598, 2.106, 13.681], [12.699, 3.755, 4.152], [8.136, 3.729, 2.753], [3.047, 2.508, 14.459], [13.064, 4.827, 11.699], [6.859, 0.209, 1.564], [5.01, 14.522, 5.517], [12.734, 11.152, 6.888], [10.593, 7.604, 2.616], [1.076, 8.077, 0.972], [11.337, 2.567, 0.647], [3.079, 0.379, 8.883], [14.303, 4.42, 8.054], [5.828, 3.552, 9.481], [5.068, 10.241, 13.379]]}}, "run_times": ["melt and quench on a learned NEP in LAMMPS, and an anneal on PET-MAD-S 1.6, 6 runs (98 to 105 atoms): 715 to 1,763 s each on 4 vCPUs (AMD EPYC, Intel Xeon).", "r²SCAN+rVV10 relaxation in VASP, 5 runs (98 to 105 atoms): 832 to 2,387 s each on 16 vCPUs (AMD EPYC, Intel Xeon).", "r²SCAN response to a field in VASP, with no result, 3 runs: 114 to 2,984 s each on 16 vCPUs (AMD EPYC, Intel Xeon).", "r²SCAN+rVV10 elastic constants in VASP, 5 runs (98 to 105 atoms): 997 to 1,339 s each on 16 vCPUs (AMD EPYC, Intel Xeon).", "HSE06 levels in VASP, 4 runs (98 to 105 atoms): 158 to 240 s each on 16 vCPUs (AMD EPYC, Intel Xeon).", "r²SCAN optical spectrum in VASP, 4 runs (98 to 105 atoms): 575 to 975 s each on 16 vCPUs (AMD EPYC, Intel Xeon).", "r²SCAN response to a field in VASP (102 atoms): 5,441 s on 16 vCPUs (Intel Xeon)."]}